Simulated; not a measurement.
{"formula": "ScMg3Pt4", "space_group": "Pmma", "property": "plasma frequency and Fermi velocity", "method": {"name": "r²SCAN", "program": "The DFT code and BoltzTraP2 26.3.1", "known_error": "In our tests on 28 metals, its plasma frequencies missed the measured ones by 13% in the median and were mostly too high, most of all in the magnets Fe and FeSn, at 1.7 and 2.6 times the measured."}, "notes": ["BoltzTraP2 interpolated the bands from 2398 irreducible k-points. The sums over the Fermi surface are at 300 K, without spin–orbit coupling. The plasma frequency is Drude's, unscreened. All electrons are taken to have one mean free path λ, which isn't calculated. Correlations that make electrons heavier are left out."], "values": {"plasma_frequency_eV": 5.92, "rms_fermi_velocity_1e5_m_per_s": 8.48, "resistivity_times_mean_free_path_1e-16_ohm_m2": 12.5, "lowest_plasma_frequency_eV": 5.11, "highest_plasma_frequency_eV": 6.38, "resistivity_times_mean_free_path_along_best_axis_1e-16_ohm_m2": 10.9, "resistivity_times_mean_free_path_along_worst_axis_1e-16_ohm_m2": 16.1}, "structure": {"cell": {"a": 9.257, "b": 5.979, "c": 4.647}, "sites": [["Sc", "2a", 0, 0, 0], ["Mg", "2b", 0, 0.5, 0], ["Mg", "2e", 0.25, 0, 0.4681], ["Mg", "2f", 0.25, 0.5, 0.4617], ["Pt", "4h", 0, 0.2535, 0.5], ["Pt", "4k", 0.25, 0.2541, 0.9592]], "relaxed_in": "r²SCAN", "starting_structure": "a calculated one from the Alexandria database"}, "ground_state": {"method": "r²SCAN", "program": "dft", "energy_above_hull_meV_per_atom": 7, "magnetic_order": "none"}, "notes_on_the_results": {"notes": ["The plasma frequency is 6.38 eV along a, 6.18 along c and 5.11 along b, with a root mean square of 5.92. On their own k-mesh, these sums have 0.30 states per eV and atom at the Fermi level.", "The resistivity times λ is 10.9 × 10⁻¹⁶ Ω m² along a, 11.7 along c and 16.1 along b, with a harmonic mean of 12.5."]}, "run_times": {"this_property": ["r²SCAN single point with band energies, 12 runs (16 atoms, 180 k-points): from 11 s (bands at 64 k-points) to 47 s (bands at 800 k-points) on 16 vCPUs (AMD EPYC), summing to 5.7 min.", "BoltzTraP2, band interpolation and Boltzmann transport, 5 runs (16 atoms): from 12 s (8 bands, 64 irreducible k-points) to 51 s (9 bands, 2,398 irreducible k-points) on 4 vCPUs (AMD EPYC), summing to 1.7 min.", "Together these used 99 vCPU-minutes."]}}